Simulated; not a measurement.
{"formula": "Ca2AgAu2Zn", "space_group": "Ibam", "property": "orbital make-up of the electronic states", "method": {"name": "r²SCAN, with Löwdin's projections of the states", "program": "our DFT code", "known_error": "In our tests on 61 crystals, our DFT code and VASP agreed within 0.05 eV on a centre and 1 point on a share nine times in ten, but another choice of orbitals often changes a share by 10 to 60% of itself, and typically moves a centre by 0.1 eV, or by 0.3 for an early metal's d and 0.7 for a metal's p."}, "notes": ["Our DFT code projects the states on free atoms' orbitals, made orthogonal by Löwdin's method, and our own script averages over energy, so counts and shares are approximate.", "A shell's centre is the mean energy of the middle 80% of its filled states, over all its element's atoms, and its marks are the means around their 10% and 90% points. Its count includes its share of the bonds, so a formally empty shell has one too.", "In our tests against measurement (in arXiv:1505.05245 and arXiv:2007.11150), r²SCAN put the d states of Zn and Cd 1.6 to 3.2 eV too high.", "Energies are from the Fermi level, and states are counted down to −12 eV, or −17 for Zn 3d. A shell may have gaps between its marks, so its centre is a mean and needn't be a level. Weight in a distant band can pull a mark far out, and the centre too.", "Densities of states are of both spins, and are converged to about 5%, except beside narrow peaks and in dips. Those at the Fermi level are averaged over about 0.1 eV, so beside a steep edge they take in its tail.", "The empty d shell of Ca is projected on for the shares, and not for the counts.", "The d shell of Ca is wide enough to take in part of the neighbours' states, so its weight at the Fermi level can be too high.", "These states are calculated without spin–orbit coupling, which would split Au 5d."], "caution": "Some of these results are doubtful; see the notes after them.", "values": {"filled_shells": {"Ag 4d": {"electrons_per_atom": 9.9, "centre_eV": -4.96, "lower_mark_eV": -6.0, "upper_mark_eV": -3.8}, "Au 5d": {"electrons_per_atom": 9.8, "centre_eV": -4.84, "lower_mark_eV": -5.8, "upper_mark_eV": -3.9}, "Zn 3d": {"electrons_per_atom": 10.0, "centre_eV": -7.62, "lower_mark_eV": -7.8, "upper_mark_eV": -7.0}}, "states_at_the_fermi_level_per_eV_per_atom": 0.49, "mean_states_per_eV_per_atom_in_ranges_from_the_fermi_level": {"−1.5 to 0 eV": 0.29, "−0.3 to 0 eV": 0.45, "0 to 0.3 eV": 0.5, "0 to 1.5 eV": 0.52}, "shares_at_the_fermi_level_percent": {"Ca 3d": 36, "Au 5d": 4, "Ag 4d": 1, "the rest": 59}, "states_at_the_fermi_level_per_eV_per_atom_of_its_element": {"Ca 3d": 0.52, "Ag 4d": 0.041, "Au 5d": 0.053, "Zn 3d": 0.005}}, "structure": {"cell": {"a": 6.056, "b": 14.613, "c": 6.039}, "sites": [["Ca", "8j", 0.234, 0.1694, 0], ["Ag", "4a", 0, 0, 0.25], ["Au", "8j", 0.2239, 0.3807, 0], ["Zn", "4b", 0.5, 0, 0.25]], "relaxed_in": "r²SCAN", "starting_structure": "a calculated one from the Alexandria database"}, "ground_state": {"method": "r²SCAN", "program": "our DFT code", "energy_above_hull_meV_per_atom": 36, "magnetic_order": "none"}, "notes_on_the_results": {"notes": ["Within 1.5 eV of the Fermi level the density of states, per eV and atom and averaged over about 0.1 eV, is highest (0.62) at +1.35 eV. Within 1.5 eV of the Fermi level it is lowest (0.16) at −0.55 eV.", "The rest of the states lies in shells that aren't named, such as most elements' outer s, or in no orbital, as between the atoms. At the Fermi level it is so large that the named shells are a poor description. Most metals' empty p shells aren't projected on, so their neighbours' counts and shares take in part of that weight."]}, "run_times": {"this_property": ["Our DFT code, r²SCAN single point with density of states, 2 runs (12 atoms, 7×7×7 k-mesh, 12×12×12 k-mesh for the density of states): 49 to 57 s each on 16 vCPUs (AMD EPYC).", "Of these, the runs added for the analysis of the shells (methods run: r²SCAN) used 15 vCPU-minutes.", "Of these, the runs added for the analysis of the Fermi level (methods run: r²SCAN) used 13 vCPU-minutes.", "A calculation may also rest on runs that weren't added for it."]}}